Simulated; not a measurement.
{"formula": "LaOs4Sb12", "space_group": "Im-3", "property": "sound speeds, the Debye temperature, and rough estimates of the thermal conductivity", "method": {"name": "Christoffel's equation for sound, starting from the crystal as relaxed in BEEF-vdW", "program": "VASP 6.6.1", "run_in": "BEEF-vdW", "by_quantity": ["Debye temperature, longitudinal speed of sound, transverse speed of sound: BEEF-vdW, from the elastic constants"], "in_general": "The elastic constants, from strained cells in the ground state's own method, give the speeds and the Debye temperature. Cahill's model gives the conductivity of a glass, and Slack's formula a rough one for the crystal, with no scattering calculated and the anharmonicity guessed from Poisson's ratio. In our test on 51 measured crystals, with r²SCAN's elastic constants, Slack's was typically off by a factor of 2.6, either way. The ground state's own program gives the stresses. Our own scripts fit the elastic constants to them, and apply the published formulas."}, "values": {"longitudinal_sound_speed_of_a_polycrystal_in_km/s": 4.18, "shear_sound_speed_of_a_polycrystal_in_km/s": 2.36, "Debye_mean_of_the_sound_speeds_in_km/s": 2.61, "highest_sound_speed_in_any_direction_in_km/s": 4.55, "lowest_sound_speed_in_any_direction_in_km/s": 2.09, "acoustic_impedance_of_a_polycrystal_in_MRayl": 38.5, "Debye_temperature_from_the_elastic_constants_in_K": 265, "least_lattice_thermal_conductivity_at_300_K_by_Cahill's_model_in_W/(m_K)": 0.55, "lattice_thermal_conductivity_at_300_K_by_Slack's_formula_in_W/(m_K)": null}, "structure": {"cell": {"a": 9.479}, "sites": [["La", "2a", 0, 0, 0], ["Os", "8c", 0.25, 0.25, 0.25], ["Sb", "24g", 0, 0.1569, 0.3393]], "relaxed_in": "BEEF-vdW", "starting_structure": "a calculated one from the Materials Project"}, "notes_on_the_results": {"notes": ["Sound, from the elastic constants by VASP's BEEF-vdW: in a polycrystal 4.18 km/s lengthwise and 2.36 in shear, from a bulk modulus of 92.3 GPa, a shear modulus of 51.5 GPa and a density of 9.21 g/cm³. Its acoustic impedance is 38.5 MRayl.", "The three waves' speeds in km/s are 4.55, 2.09 and 2.09 along a. Over all directions they range from 2.09 to 4.55.", "Debye temperature: 265 K, from a mean speed of 2.61 km/s, which is over the single crystal's directions and weights the slowest waves most.", "Cahill's model gives 0.55 W/(m K) at 300 K for the conductivity that its lattice would have as a glass, which is roughly the least that it could have.", "In BEEF-vdW it is a metal, whose electrons carry and scatter heat, so Slack's estimate is left out."]}, "run_times": {"this_calculation": ["The learned potential PET-OMat, finite-difference Hessian to precondition DFT's relaxation, 2 runs (17 atoms): 9 to 11 s each on 4 vCPUs (AMD EPYC).", "VASP, BEEF-vdW relaxation in a fixed cell for the elastic constants, 2 runs (17 atoms, 7×7×7 k-mesh, 4 steps): 66 to 70 min each on 32 vCPUs (AMD EPYC).", "Together these used 73 vCPU-hours."]}}